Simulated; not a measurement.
{"formula": "Mg3Zr", "space_group": "Pm-3m", "property": "plasma frequency and Fermi velocity", "method": {"name": "r²SCAN", "program": "The DFT code and BoltzTraP2 26.3.1", "known_error": "In our tests on 28 metals, its plasma frequencies missed the measured ones by 13% in the median and were mostly too high, most of all in the magnets Fe and FeSn, at 1.7 and 2.6 times the measured."}, "notes": ["BoltzTraP2 interpolated the bands from 120 irreducible k-points. The sums over the Fermi surface are at 300 K, without spin–orbit coupling. The plasma frequency is Drude's, unscreened. All electrons are taken to have one mean free path λ, which isn't calculated. Correlations that make electrons heavier are left out.", "These are the figures of the magnetic order that is given, and can change much with that order.", "The remaining notes are on the crystal's structure and ground state.", "r²SCAN can give a metal moments that are too large, or that the real one lacks, and can choose the wrong order."], "caution": "The crystal's structure or ground state is in some doubt; see the notes after the results.", "values": {"plasma_frequency_eV": 3.33, "rms_fermi_velocity_1e5_m_per_s": 3.62, "resistivity_times_mean_free_path_1e-16_ohm_m2": 18.0}, "structure": {"cell": {"a": 4.456}, "sites": [["Mg", "3c", 0, 0.5, 0.5], ["Zr", "1a", 0, 0, 0]], "relaxed_in": "r²SCAN", "starting_structure": "a calculated one from the Materials Project"}, "ground_state": {"method": "r²SCAN", "program": "dft", "energy_above_hull_meV_per_atom": 37, "magnetic_order": "antiferromagnetic"}, "notes_on_the_results": {"notes": ["On their own k-mesh, these sums have 0.71 states per eV and atom at the Fermi level.", "The remaining notes are on the crystal's structure and ground state.", "Another structure of this formula, one from Alexandria in space group P4/nmm, lies 24 meV per atom below the crystal."]}, "run_times": {"this_property": ["r²SCAN single point with band energies (8 atoms, 8×8×8 k-mesh, bands at 22 k-points, spin-polarised): 13 s on 4 vCPUs (Intel Xeon).", "r²SCAN single point with band energies, 4 runs (8 atoms, 8×8×8 k-mesh, spin-polarised): from 7 s (bands at 56 k-points) to 19 s (bands at 320 k-points) on 16 vCPUs (Intel Xeon), summing to 49 s.", "BoltzTraP2, band interpolation and Boltzmann transport, 3 runs (8 atoms, 8 bands): from 5 s (22 irreducible k-points) to 5 s (120 irreducible k-points) on 4 vCPUs (AMD EPYC), summing to 15 s.", "Together these used 15 vCPU-minutes."]}}